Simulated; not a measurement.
{"formula": "IrWSe4", "space_group": "Cm", "property": "electric field gradients and quadrupole couplings", "method": {"name": "r²SCAN+rVV10", "program": "dft", "known_error": "These runs use the DFT code's usual PAW data, as the ground state did."}, "notes": ["The gradients are for atoms at rest. Vzz is the tensor's principal value of largest size. A coupling is the size of eQVzz/h, for the isotope's tabulated quadrupole moment Q (Stone, IAEA, INDC(NDS)-0833, 2021). A site's number counts its element's sites in the structure's order.", "Spin–orbit coupling is left out, which can move the gradients at and beside Ir and W. In our tests it moved some heavy elements' by next to nothing, and Bi's in Bi₂Se₃ by over half.", "We haven't compared a gradient at W with measurement, so the known error doesn't cover it.", "The gradients are those of the magnetic state, whose order, uneven filling of the orbitals or slight distortion can give a site a gradient or an asymmetry that the structure's symmetry forbids. Where it makes a site's atoms differ, the largest is given. An NQR line leaves out the hyperfine field of that order, which would split it.", "The remaining notes are on the crystal's structure and ground state.", "Without a U, the gap in r²SCAN+rVV10 of a compound with moments on an open d shell can be several times too narrow.", "With spin–orbit coupling a gap in r²SCAN+rVV10 is usually too narrow, so it needn't be nearer the real one than the gap without.", "The magnetic orders were compared without spin–orbit coupling, which is strong on W, and can change which is lowest.", "r²SCAN+rVV10 can choose the wrong magnetic order, or give one to a crystal that really has none."], "structure": {"cell": {"a": 12.803, "b": 3.531, "c": 5.861, "beta": 101.93}, "sites": [["Ir", "2a", 0, 0, 0], ["W", "2a", 0.4957, 0, 0.5969], ["Se", "2a", 0.1033, 0, 0.4168], ["Se", "2a", 0.3962, 0, 0.1508], ["Se", "2a", 0.635, 0, 0.9426], ["Se", "2a", 0.8585, 0, 0.6381]], "relaxed_in": "r²SCAN+rVV10", "starting_structure": "a calculated one from the Alexandria database"}, "values": {"sites": {"Ir": {"Vzz_1e21_V_per_m2": 12.2, "asymmetry": 0.13, "Vzz_axis": "at 75° to its shortest bond (to Se)", "isotope": "191Ir", "quadrupole_coupling_size_MHz": 240, "highest_NQR_line_MHz": 120}, "W": {"Vzz_1e21_V_per_m2": -10.0, "asymmetry": 0.35}, "Se1": {"Vzz_1e21_V_per_m2": 18.0, "asymmetry": 0.46}, "Se2": {"Vzz_1e21_V_per_m2": -20.2, "asymmetry": 0.47}, "Se3": {"Vzz_1e21_V_per_m2": -19.6, "asymmetry": 0.18}, "Se4": {"Vzz_1e21_V_per_m2": 20.1, "asymmetry": 0.49}}}, "ground_state": {"method": "r²SCAN+rVV10", "program": "dft", "energy_above_hull_meV_per_atom": 101, "magnetic_order": "antiferromagnetic"}, "notes_on_the_results": {"notes": ["By Löwdin's projections in the DFT code, Ir's d orbitals hold 7.84 electrons, and dxy + dx²−y² − (dxz + dyz)/2 − dz² is +0.15, with z along the axis of Vzz. These counts move charge from anions to cations, so they compare only between sites with like neighbours, and to about 0.03 electron. A positive imbalance makes Vzz more positive, but uneven p orbitals, which aren't counted, often outweigh it.", "The gradient at Ir is less sure than the known error says."]}, "run_times": {"this_property": ["r²SCAN+rVV10 single point with electric field gradients (12 atoms, 180 k-points, spin-polarised): 83 s on 16 vCPUs (Intel Xeon).", "r²SCAN+rVV10 single point (12 atoms, 180 k-points, spin-polarised): 71 s on 16 vCPUs (AMD EPYC).", "Together these used 41 vCPU-minutes."]}}